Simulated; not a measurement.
{"formula": "Pd3ZnAl2", "space_group": "P4/mmm", "property": "orbital make-up of the electronic states", "method": {"name": "r²SCAN, with Löwdin's projections of the states", "program": "our DFT code", "known_error": "In our tests on 61 crystals, our DFT code and VASP agreed within 0.05 eV on a centre and 1 point on a share nine times in ten, but another choice of orbitals often changes a share by 10 to 60% of itself, and typically moves a centre by 0.1 eV, or by 0.3 for an early metal's d and 0.7 for a metal's p."}, "notes": ["Our DFT code projects the states on free atoms' orbitals, made orthogonal by Löwdin's method, and our own script averages over energy, so counts and shares are approximate.", "A shell's centre is the mean energy of the middle 80% of its filled states, over all its element's atoms, and its marks are the means around their 10% and 90% points. Its count includes its share of the bonds, so a formally empty shell has one too.", "In our tests against measurement (in arXiv:1505.05245 and arXiv:2007.11150), r²SCAN put the d states of Zn and Cd 1.6 to 3.2 eV too high.", "Energies are from the Fermi level, and states are counted down to −12 eV, or −17 for Zn 3d and Al 3p. A shell may have gaps between its marks, so its centre is a mean and needn't be a level. Weight in a distant band can pull a mark far out, and the centre too.", "Densities of states are of both spins, and are converged to about 5%, except beside narrow peaks and in dips. Those at the Fermi level are averaged over about 0.1 eV, so beside a steep edge they take in its tail.", "The rest of the states lies in shells that aren't named, such as most elements' outer s, or in no orbital, as between the atoms. Most metals' empty p shells aren't projected on, so their neighbours' counts and shares take in part of that weight."], "values": {"filled_shells": {"Pd 4d": {"electrons_per_atom": 9.4, "centre_eV": -3.89, "lower_mark_eV": -5.9, "upper_mark_eV": -2.2}, "Zn 3d": {"electrons_per_atom": 10.0, "centre_eV": -7.59, "lower_mark_eV": -7.9, "upper_mark_eV": -6.7}, "Al 3p": {"electrons_per_atom": 2.3, "centre_eV": -4.28, "lower_mark_eV": -7.9, "upper_mark_eV": -0.6}}, "states_at_the_fermi_level_per_eV_per_atom": 0.33, "mean_states_per_eV_per_atom_in_ranges_from_the_fermi_level": {"−1.5 to 0 eV": 0.33, "−0.3 to 0 eV": 0.36, "0 to 0.3 eV": 0.31, "0 to 1.5 eV": 0.26}, "shares_at_the_fermi_level_percent": {"Pd 4d": 33, "Al 3p": 33, "the rest": 33}, "states_at_the_fermi_level_per_eV_per_atom_of_its_element": {"Pd 4d": 0.22, "Zn 3d": 0.007, "Al 3p": 0.32}}, "structure": {"cell": {"a": 3.031, "c": 9.216}, "sites": [["Pd", "1a", 0, 0, 0], ["Pd", "2g", 0, 0, 0.3276], ["Zn", "1d", 0.5, 0.5, 0.5], ["Al", "2h", 0.5, 0.5, 0.1684]], "relaxed_in": "r²SCAN", "starting_structure": "a calculated one from the Alexandria database"}, "ground_state": {"method": "r²SCAN", "program": "our DFT code", "energy_above_hull_meV_per_atom": 15, "magnetic_order": "none"}, "notes_on_the_results": {"notes": ["Within 1.5 eV of the Fermi level the density of states, per eV and atom and averaged over about 0.1 eV, is highest (0.45) at −0.90 eV. It stays above half of that from −1.13 to +1.33 eV. Within 1.5 eV of the Fermi level it is lowest (0.15) at the lower end of that range."]}, "run_times": {"this_property": ["Our DFT code, r²SCAN single point with density of states (6 atoms, 576 k-points, 3,388-point k-mesh for the density of states): 29 s on 4 vCPUs (AMD EPYC)."]}}